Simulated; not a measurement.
{"formula": "Na2ZnSn2S6", "space_group": "Fdd2", "property": "relaxed structure and ground state", "method": {"name": "r²SCAN0", "program": "dft", "in_general": "The crystal is relaxed with density functional theory in a plane-wave PAW code, using r²SCAN0, a hybrid of r²SCAN with a quarter of exact exchange, with spin. DFT starts from a learned potential's guess (PET-MAD or PET-OMat) where that lies near the starting structure, and from the starting structure too where the guess goes far. A few collinear magnetic orders are tried wherever a moment survives, and the relaxation keeps the starting symmetry unless such an order lowers it. All this is at 0 K, for perfectly ordered crystals, without zero-point energy, spin–orbit coupling, a Hubbard U or long-range dispersion forces. Here r²SCAN relaxes each crystal first and searches its magnetic orders. r²SCAN0 then relaxes it again on a coarser k-mesh, and its energy is corrected to the usual mesh by the change that r²SCAN shows between the two. In HSE06, where we tested it, that leaves an error of about 2 meV per atom in an insulator, and up to 20 in a metal. Where both functionals give a crystal no moments and a gap of over 0.15 eV, and r²SCAN shows that the coarser mesh displaces its structure, that is corrected in the same way.", "caveats": ["r²SCAN0 is meant for wide gaps. In our tests, those that it put under 5 eV were 0.8 eV too wide on average."]}, "structure": {"cell": {"a": 12.994, "b": 23.665, "c": 7.318}, "sites": [["Na", "16b", 0.0792, 0.2008, 0], ["Zn", "8a", 0, 0, 0.2419], ["Sn", "16b", 0.1229, 0.1114, 0.5142], ["S", "16b", 0.0397, 0.4215, 0.5599], ["S", "16b", 0.0548, 0.3645, 0.0708], ["S", "16b", 0.1043, 0.2666, 0.675]], "relaxed_in": "r²SCAN0", "starting_structure": "a measured one from the Crystallography Open Database", "before_relaxation": {"space_group": "Fdd2", "cell": {"a": 12.951, "b": 23.58, "c": 7.285}, "sites": [["Na", "16b", 0.0803, 0.2028, 0], ["Zn", "8a", 0, 0, 0.2381], ["Sn", "16b", 0.1234, 0.1115, 0.511], ["S", "16b", 0.0374, 0.4209, 0.5546], ["S", "16b", 0.0545, 0.364, 0.0696], ["S", "16b", 0.1035, 0.266, 0.6728]]}}, "values": {"volume_Å3_per_atom": 25.57, "density_g_per_cm3": 3.19, "formation_energy_eV_per_atom": -0.899, "band_gap_eV": 3.86, "least_direct_gap_eV": 3.86, "magnetic_order": "none"}, "measured": ["Measured at an unlisted temperature: a = 12.951 Å, b = 23.580 Å and c = 7.285 Å (Yohannan and Vidyasagar, Journal of Solid State Chemistry, 2016; COD 1561496). The relaxed volume is 1.1% larger. In the measured cell, the relaxed fractional coordinates put every atom within 0.06 Å of its measured place."], "notes_on_the_results": {"notes": ["Relaxed Na₂ZnSn₂S₆: space group Fdd2, 22 atoms in the primitive cell, 25.57 Å³ per atom, 3.19 g/cm³", "Neighbours: Na has 5 S (4 at 2.81 to 2.92 and 1 at 3.31 Å) [2 more S at 3.91 to 3.92 Å]. Zn has 4 S (2 at 2.34 and 2 at 2.35 Å) [ZnS₄ tetrahedron]. Sn has 4 S (2 at 2.36, 1 at 2.41 and 1 at 2.43 Å) [SnS₄ tetrahedron, angles 102 to 115°]. S1 has 1 Zn at 2.34 Å, 1 Sn at 2.36 Å (Zn–S–Sn 103°) and 2 Na at 2.92 and 3.31 Å. S2 has 2 Sn at 2.41 and 2.43 Å (103° apart) and 1 Na at 2.86 Å. S3 has 1 Zn at 2.35 Å, 1 Sn at 2.36 Å (Zn–S–Sn 102°) and 2 Na at 2.81 and 2.86 Å. The shortest Na–Sn distance is 3.62 Å, Zn–Sn 3.67 Å and Sn–Sn 3.78 Å.", "Formation energy: −0.899 eV per atom, from bcc Na (space group Im-3m), hcp Zn (space group P6_3/mmc), grey Sn (space group Fd-3m) and orthorhombic S₈ (space group Fddd).", "Magnetism: no moments.", "r²SCAN had relaxed the crystal to 25.78 Å³ per atom.", "Band gap (r²SCAN0): 3.86 eV, direct, at Γ. On this structure r²SCAN's gap is 2.30 eV, and direct. r²SCAN0 is meant for wide gaps. In our tests, those that it put under 5 eV were 0.8 eV too wide on average."]}, "run_times": {"this_calculation": ["r²SCAN single point, 2 runs (22 atoms): 9 s (12 k-points) and 35 s (20 k-points, spin-polarised) on 4 vCPUs (AMD EPYC).", "r²SCAN single point, 2 runs (22 atoms, 75 k-points): 9 s each on 16 vCPUs (AMD EPYC).", "r²SCAN relaxation (22 atoms, 20 k-points, 6 steps): 22 s on 16 vCPUs (AMD EPYC).", "r²SCAN0 relaxation (22 atoms, 12 k-points, 7 steps): 86 s on 16 vCPUs (AMD EPYC).", "r²SCAN single point with band energies (22 atoms, 20 k-points, bands at 27 k-points): 12 s on 16 vCPUs (AMD EPYC).", "r²SCAN single point with band energies, 2 runs (22 atoms, 20 k-points): 16 s (bands at 7 k-points) and 17 s (bands at 8 k-points) on 4 vCPUs (AMD EPYC).", "r²SCAN0 single point (22 atoms, 24 k-points): 45 s on 32 vCPUs (AMD EPYC).", "Together these used 66 vCPU-minutes."]}}